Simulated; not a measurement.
{"formula": "YAg3Se3", "space_group": "R-3", "property": "infrared spectrum", "method": {"name": "r²SCAN, from the harmonic vibrations at Γ and the Born charges", "program": "dft", "known_error": "In our tests of r²SCAN on 200 measured infrared and Raman lines of 41 crystals, half of the frequencies were within 1.6% and nine in ten within 7%, soft ones worst, but no intensity was compared with a measurement."}, "notes": ["By symmetry, the optical modes are 7Ag + 7Eg, seen in Raman spectra alone; and 6Au + 6Eu, seen in infrared spectra alone.", "Only a few kinds of bond are examined in naming a mode's motion, so it may also stretch others.", "The lines are at their harmonic, transverse frequencies. Stability away from Γ wasn't calculated. Intensities are areas, averaged over directions and for a mole of the formula as it's written. A relative one has the largest as 100, and is null where symmetry forbids the line. Brackets give the direction of the field that is absorbed. Only the main shares of the kinetic energy are given.", "The remaining notes are on the crystal's structure and ground state.", "r²SCAN puts Cu's and Ag's filled d levels too high, so such a compound's gap is typically 0.6 to 1.1 eV too narrow, and can close."], "values": {"infrared_active_lines": 12, "strongest_line_cm-1": 143, "its_intensity_km_per_mol": 626, "total_intensity_km_per_mol": 1554, "highest_polar_longitudinal_frequency_cm-1": 204, "lines": [{"frequency_cm-1": 35, "symmetry": "Ag", "relative_intensity": null, "raman_active": true, "kinetic_energy": "Ag 87%"}, {"frequency_cm-1": 40, "symmetry": "Au (∥ c)", "relative_intensity": 0, "raman_active": false, "kinetic_energy": "Ag 90%"}, {"frequency_cm-1": 47, "symmetry": "Eg", "relative_intensity": null, "raman_active": true, "kinetic_energy": "Ag 92%"}, {"frequency_cm-1": 47, "symmetry": "Eu (⊥ c)", "relative_intensity": 3, "raman_active": false, "kinetic_energy": "Ag 90%"}, {"frequency_cm-1": 59, "symmetry": "Eg", "relative_intensity": null, "raman_active": true, "kinetic_energy": "Ag 61%, Se 35%"}, {"frequency_cm-1": 65, "symmetry": "Au (∥ c)", "relative_intensity": 0, "raman_active": false, "kinetic_energy": "Ag 73%, Se 26%"}, {"frequency_cm-1": 68, "symmetry": "Ag", "relative_intensity": null, "raman_active": true, "kinetic_energy": "Ag 63%, Y 20%, Se 17%"}, {"frequency_cm-1": 69, "symmetry": "Eu (⊥ c)", "relative_intensity": 0, "raman_active": false, "kinetic_energy": "Ag 55%, Se 24%, Y 22%"}, {"frequency_cm-1": 70, "symmetry": "Eg", "relative_intensity": null, "raman_active": true, "kinetic_energy": "Ag 85%"}, {"frequency_cm-1": 81, "symmetry": "Eu (⊥ c)", "relative_intensity": 8, "raman_active": false, "kinetic_energy": "Ag 67%, Se 23%"}, {"frequency_cm-1": 83, "symmetry": "Ag", "relative_intensity": null, "raman_active": true, "kinetic_energy": "Ag 70%, Y 21%"}, {"frequency_cm-1": 90, "symmetry": "Ag", "relative_intensity": null, "raman_active": true, "kinetic_energy": "Ag 51%, Y 47%"}, {"frequency_cm-1": 101, "symmetry": "Au (∥ c)", "relative_intensity": 15, "raman_active": false, "kinetic_energy": "Ag 46%, Se 43%", "motion": "stretches Ag–Se"}, {"frequency_cm-1": 117, "symmetry": "Eg", "relative_intensity": null, "raman_active": true, "kinetic_energy": "Y 60%, Se 32%"}, {"frequency_cm-1": 141, "symmetry": "Eg", "relative_intensity": null, "raman_active": true, "kinetic_energy": "Se 83%", "motion": "stretches Ag–Se"}, {"frequency_cm-1": 142, "symmetry": "Au (∥ c)", "relative_intensity": 36, "raman_active": false, "kinetic_energy": "Se 52%, Ag 25%, Y 23%", "motion": "stretches Ag–Se"}, {"frequency_cm-1": 143, "symmetry": "Eu (⊥ c)", "relative_intensity": 100, "raman_active": false, "kinetic_energy": "Se 48%, Y 36%, Ag 16%"}, {"frequency_cm-1": 143, "symmetry": "Ag", "relative_intensity": null, "raman_active": true, "kinetic_energy": "Se 79%, Ag 20%", "motion": "stretches Ag–Se"}, {"frequency_cm-1": 151, "symmetry": "Eu (⊥ c)", "relative_intensity": 5, "raman_active": false, "kinetic_energy": "Se 80%, Ag 17%", "motion": "stretches Ag–Se"}, {"frequency_cm-1": 154, "symmetry": "Eg", "relative_intensity": null, "raman_active": true, "kinetic_energy": "Se 63%, Ag 37%", "motion": "stretches Ag–Se"}, {"frequency_cm-1": 163, "symmetry": "Eu (⊥ c)", "relative_intensity": 42, "raman_active": false, "kinetic_energy": "Se 81%"}, {"frequency_cm-1": 164, "symmetry": "Au (∥ c)", "relative_intensity": 38, "raman_active": false, "kinetic_energy": "Y 49%, Se 40%"}, {"frequency_cm-1": 166, "symmetry": "Ag", "relative_intensity": null, "raman_active": true, "kinetic_energy": "Se 85%", "motion": "stretches Ag–Se"}, {"frequency_cm-1": 177, "symmetry": "Au (∥ c)", "relative_intensity": 0, "raman_active": false, "kinetic_energy": "Se 94%", "motion": "stretches Ag–Se"}, {"frequency_cm-1": 177, "symmetry": "Ag", "relative_intensity": null, "raman_active": true, "kinetic_energy": "Se 96%", "motion": "stretches Ag–Se"}, {"frequency_cm-1": 179, "symmetry": "Eg", "relative_intensity": null, "raman_active": true, "kinetic_energy": "Se 67%, Y 31%"}]}, "structure": {"cell": {"a": 7.428, "c": 20.913}, "sites": [["Ag", "18f", 0.0033, 0.3425, 0.3713], ["Y", "6c", 0, 0, 0.1664], ["Se", "18f", 0.001, 0.6628, 0.4274]], "relaxed_in": "r²SCAN", "starting_structure": "a calculated one from the Alexandria database"}, "ground_state": {"method": "r²SCAN", "program": "dft", "energy_above_hull_meV_per_atom": 24, "magnetic_order": "none"}, "notes_on_the_results": {"notes": ["The Born charges, as means over directions and each element's atoms, are 1.13 for Ag, 4.38 for Y and −2.59 for Se. A line's dipole needn't follow from the mean Born charges, since their principal values run from −3.18 to −1.50 for Se."]}, "run_times": {"this_property": ["r²SCAN DFPT Γ-point phonons, permittivity and Born charges with their ground state (14 atoms, 81 k-points, further k-points of its own for the field's response): 4.0 min on 16 vCPUs (Intel Xeon)."]}}